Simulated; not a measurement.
{"formula": "Y3Pt2Ge4", "space_group": "C2/m", "property": "orbital make-up of the electronic states", "method": {"name": "r²SCAN, with Löwdin's projections of the states", "program": "our DFT code", "known_error": "In our tests on 61 crystals, our DFT code and VASP agreed within 0.05 eV on a centre and 1 point on a share nine times in ten, but another choice of orbitals often changes a share by 10 to 60% of itself, and typically moves a centre by 0.1 eV, or by 0.3 for an early metal's d and 0.7 for a metal's p."}, "notes": ["Our DFT code projects the states on free atoms' orbitals, made orthogonal by Löwdin's method, and our own script averages over energy, so counts and shares are approximate.", "A shell's centre is the mean energy of the middle 80% of its filled states, over all its element's atoms, and its marks are the means around their 10% and 90% points. Its count includes its share of the bonds, so a formally empty shell has one too.", "Energies are from the Fermi level, and states are counted down to −12 eV, or −17 for Y 4d, Ge 4s and Ge 4p. A shell may have gaps between its marks, so its centre is a mean and needn't be a level. Weight in a distant band can pull a mark far out, and the centre too.", "Densities of states are of both spins, and are converged to about 5%, except beside narrow peaks and in dips. Those at the Fermi level are averaged over about 0.1 eV, so beside a steep edge they take in its tail.", "The rest of the states lies in shells that aren't named, such as most elements' outer s, or in no orbital, as between the atoms. Most metals' empty p shells aren't projected on, so their neighbours' counts and shares take in part of that weight.", "The d shell of Y is wide enough to take in part of the neighbours' states, so its weight in the filled states and at the Fermi level can be too high.", "These states are calculated without spin–orbit coupling, which would split Pt 5d."], "structure": {"cell": {"a": 10.823, "b": 4.286, "c": 8.257, "beta": 103.12}, "sites": [["Y", "2a", 0, 0, 0], ["Y", "4i", 0.3344, 0, 0.3368], ["Pt", "4i", 0.3929, 0, 0.7204], ["Ge", "4i", 0.0546, 0, 0.3847], ["Ge", "4i", 0.2745, 0, 0.9355]], "relaxed_in": "r²SCAN", "starting_structure": "a calculated one from the Alexandria database"}, "values": {"filled_shells": {"Y 4d": {"electrons_per_atom": 2.0, "centre_eV": -2.64, "lower_mark_eV": -7.9, "upper_mark_eV": -0.3}, "Pt 5d": {"electrons_per_atom": 9.0, "centre_eV": -3.77, "lower_mark_eV": -5.3, "upper_mark_eV": -2.0}, "Ge 4s": {"electrons_per_atom": 1.3, "centre_eV": -9.12, "lower_mark_eV": -11.1, "upper_mark_eV": -3.5}, "Ge 4p": {"electrons_per_atom": 3.0, "centre_eV": -3.24, "lower_mark_eV": -6.8, "upper_mark_eV": -0.7}}, "states_at_the_fermi_level_per_eV_per_atom": 0.38, "mean_states_per_eV_per_atom_in_ranges_from_the_fermi_level": {"−1.5 to 0 eV": 0.54, "−0.3 to 0 eV": 0.43, "0 to 0.3 eV": 0.29, "0 to 1.5 eV": 0.34}, "shares_at_the_fermi_level_percent": {"Y 4d": 45, "Ge 4p": 32, "Pt 5d": 14, "Ge 4s": 2, "the rest": 8}, "states_at_the_fermi_level_per_eV_per_atom_of_its_element": {"Y 4d": 0.51, "Pt 5d": 0.23, "Ge 4s": 0.017, "Ge 4p": 0.27}}, "ground_state": {"method": "r²SCAN", "program": "our DFT code", "energy_above_hull_meV_per_atom": 3, "magnetic_order": "none"}, "notes_on_the_results": {"notes": ["Within 1.5 eV of the Fermi level the density of states, per eV and atom and averaged over about 0.1 eV, is highest (0.67) at −0.75 eV. Within 1.5 eV of the Fermi level it is lowest (0.27) at +0.25 eV."]}, "run_times": {"this_property": ["Our DFT code, r²SCAN single point with density of states (9 atoms, 405 k-points, 2,312-point k-mesh for the density of states): 44 s on 16 vCPUs (AMD EPYC)."]}}